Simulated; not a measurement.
{"formula": "C20H26N4O6", "space_group": "P-1", "property": "orbital make-up of the electronic states", "method": {"name": "r²SCAN+rVV10, with Löwdin's projections of the states", "program": "our DFT code", "known_error": "In our tests on 61 crystals, our DFT code and VASP agreed within 0.05 eV on a centre and 1 point on a share nine times in ten, but another choice of orbitals often changes a share by 10 to 60% of itself, and typically moves a centre by 0.1 eV, or by 0.3 for an early metal's d and 0.7 for a metal's p."}, "notes": ["Our DFT code projects the states on free atoms' orbitals, made orthogonal by Löwdin's method, and our own script averages over energy, so counts and shares are approximate.", "A shell's centre is the mean energy of the middle 80% of its filled states, over all its element's atoms, and its marks are the means around their 10% and 90% points. Its count includes its share of the bonds, so a formally empty shell has one too.", "What a shell has below the lowest energy that is counted, as in the 2s bands of N, O and F, is left out, so its count can be short.", "Energies are from the valence-band top, and states are counted down to −12 eV. A shell may have gaps between its marks, so its centre is a mean and needn't be a level. Weight in a distant band can pull a mark far out, and the centre too.", "The shares of the highest filled and the lowest empty state are means over any states that are degenerate with them. Those within 0.3 eV can differ, since a flatter band nearby can outweigh that state.", "The rest of the states lies in shells that aren't named, such as most elements' outer s, or in no orbital, as between the atoms.", "The remaining notes are on the crystal's structure and ground state.", "In a crystal of molecules, the gap in r²SCAN+rVV10 was typically 35 to 45% narrower than by G₀W₀ in our tests."], "values": {"filled_shells": {"C 2p": {"electrons_per_atom": 2.7, "centre_eV": -4.55, "lower_mark_eV": -8.9, "upper_mark_eV": -0.6}, "H 1s": {"electrons_per_atom": 0.6, "centre_eV": -5.74, "lower_mark_eV": -9.8, "upper_mark_eV": -2.4}, "O 2p": {"electrons_per_atom": 4.7, "centre_eV": -2.7, "lower_mark_eV": -6.6, "upper_mark_eV": -0.3}, "N 2p": {"electrons_per_atom": 3.8, "centre_eV": -6.16, "lower_mark_eV": -9.5, "upper_mark_eV": -1.0}}, "shares_within_0.3_eV_of_the_valence_band_top_percent": {"O 2p": 47, "C 2p": 41, "N 2p": 7, "H 1s": 2, "the rest": 2}, "shares_within_0.3_eV_of_the_conduction_band_bottom_percent": {"C 2p": 45, "O 2p": 25, "N 2p": 23, "H 1s": 2, "the rest": 5}, "shares_of_the_highest_filled_state_percent": {"C 2p": 81, "O 2p": 13, "H 1s": 4, "N 2p": 1, "the rest": 1}, "shares_of_the_lowest_empty_state_percent": {"C 2p": 45, "O 2p": 25, "N 2p": 22, "H 1s": 2, "the rest": 6}}, "structure": {"cell": {"a": 4.867, "b": 9.964, "c": 10.482, "alpha": 89.85, "beta": 74.47, "gamma": 86.27}, "sites": [["C", "2i", 0.0089, 0.2576, 0.2845], ["C", "2i", 0.0721, 0.1391, 0.3455], ["C", "2i", 0.0978, 0.3781, 0.3218], ["C", "2i", 0.1598, 0.7525, 0.8155], ["C", "2i", 0.2168, 0.1411, 0.443], ["C", "2i", 0.2437, 0.3799, 0.4194], ["C", "2i", 0.302, 0.2621, 0.4811], ["C", "2i", 0.2908, 0.784, 0.2043], ["C", "2i", 0.4754, 0.329, 0.8481], ["C", "2i", 0.4856, 0.0497, 0.9463], ["H", "2i", 0.0407, 0.3817, 0.046], ["H", "2i", 0.0052, 0.0449, 0.3158], ["H", "2i", 0.0513, 0.4723, 0.2773], ["H", "2i", 0.0703, 0.8362, 0.8839], ["H", "2i", 0.0828, 0.7404, 0.2334], ["H", "2i", 0.0993, 0.9089, 0.0794], ["H", "2i", 0.2383, 0.542, 0.837], ["H", "2i", 0.3076, 0.6385, 0.953], ["H", "2i", 0.2635, 0.0478, 0.4889], ["H", "2i", 0.3117, 0.4747, 0.4465], ["H", "2i", 0.3806, 0.7725, 0.7663], ["H", "2i", 0.3297, 0.8286, 0.2925], ["H", "2i", 0.4119, 0.2658, 0.5582], ["O", "2i", 0.2623, 0.0666, 0.9119], ["O", "2i", 0.369, 0.3877, 0.7652], ["O", "2i", 0.4109, 0.357, 0.9706], ["N", "2i", 0.1656, 0.6298, 0.8949], ["N", "2i", 0.283, 0.8847, 0.1059]], "relaxed_in": "r²SCAN+rVV10", "starting_structure": "a measured one from the Crystallography Open Database"}, "ground_state": {"method": "r²SCAN+rVV10", "program": "our DFT code", "energy_above_hull_meV_per_atom": 137, "magnetic_order": "none"}, "notes_on_the_results": {"notes": ["The remaining notes are on the crystal's structure and ground state.", "Its volume ends 8% smaller than in the measured structure from which it began. The calculation leaves out thermal and zero-point expansion."]}, "run_times": {"this_property": ["Our DFT code, r²SCAN+rVV10 single point with density of states (56 atoms, 54 k-points, 432-point k-mesh for the density of states): 1.7 min on 16 vCPUs (AMD EPYC)."]}}